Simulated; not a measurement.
{"formula": "Ba2FeTe3", "space_group": "Pnma", "property": "Bader charges", "method": {"name": "r²SCAN+rVV10, with Bader's analysis of the density", "program": "our DFT code", "known_error": "In our tests on over 100 crystals, our DFT code's and VASP's mean charges of an element differed by 0.01 e in the median, and by about 0.3 e at most, in perchlorates, where our DFT code's match a calculation with all the electrons."}, "notes": ["Sites are numbered by element in the order of the structure's list, and are given only where an element's atoms differ by 0.05 e or more.", "A Bader charge is not an oxidation state: in a salt it's usually smaller, and in an alloy it also counts how the atoms share the space.", "Our own script averages the atoms' charges, and gives any maximum of the density on a bond between two like atoms of a non-metal or metalloid to those atoms.", "The values leave out spin–orbit coupling.", "The remaining notes are on the crystal's structure and ground state.", "r²SCAN's large moments can open a gap in a chalcogenide or pnictide of Fe, Co or Ni that is really a metal, as FeSe is, though a real gap may also be over twice as wide.", "r²SCAN+rVV10 can choose the wrong magnetic order, or give one to a crystal that really has none."], "values": {"mean_charges_e": {"Ba": 1.4, "Fe": 0.68, "Te": -1.16}, "charges_of_unlike_sites_e": {"Te1": -1.2, "Te2": -1.18, "Te3": -1.11}, "mean_basin_volumes_Å3": {"Ba": 28.8, "Fe": 16.3, "Te": 46.2}}, "structure": {"cell": {"a": 9.506, "b": 4.733, "c": 18.9}, "sites": [["Ba", "4c", 0.0922, 0.25, 0.2079], ["Ba", "4c", 0.2586, 0.25, 0.9545], ["Fe", "4c", 0.1317, 0.25, 0.6358], ["Te", "4c", 0.1756, 0.25, 0.7745], ["Te", "4c", 0.3737, 0.25, 0.5675], ["Te", "4c", 0.4925, 0.25, 0.1056]], "relaxed_in": "r²SCAN+rVV10", "starting_structure": "a calculated one from the Open Quantum Materials Database"}, "ground_state": {"method": "r²SCAN+rVV10", "program": "our DFT code", "energy_above_hull_meV_per_atom": 46, "magnetic_order": "antiferromagnetic"}, "run_times": {"this_property": ["Our DFT code, r²SCAN+rVV10 single point with Bader charges (48 atoms, 24 k-points, spin-polarised): 4.8 min on 16 vCPUs (Intel Xeon)."]}}